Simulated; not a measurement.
{"formula": "Zr3Fe3CuGe2", "space_group": "P-62m", "property": "optical response and colour of a metal", "method": {"name": "r²SCAN", "program": "dft", "known_error": "In our tests on 21 metals, its reflectance near 633 nm missed the measured one by 4 percentage points in the median, but by 19 to 28 in copper, TiN and AuAl₂, and in an earlier test by 38 in VN."}, "notes": ["The spectrum is that of independent particles, without local fields or spin–orbit coupling. The free electrons' damping isn't calculated, but taken as 0.1 eV. The transitions between bands are smeared by 0.1 eV, and their lifetimes, which would smooth peaks and dips, are left out.", "A reflectance is a flat surface's at normal incidence, and the colour is that of its mirror reflection in daylight. They and ε are means over polarisations. The film is free-standing and has that mean ε, and the sunlight is AM1.5G. The sphere is far smaller than the wavelength, and a value for a range is a mean over photon energy. The dip is the lowest clear local minimum from 390 to 750 nm, and its place is only rough.", "These are the figures of the magnetic order that is given, and can change much with that order. The plasma energy and colour can be far off if the moments are false.", "The lowest plasmon is taken as the first energy at which ε₁ rises through zero with an ε₂ under 2, or under 5 if that zero is sharp. The strongest peak of energy loss can lie far higher. Over 8 eV ε₁ often grazes zero, so the plasmon can be many eV wide, and another zero could have counted. Its energy hasn't been tested against measurement.", "The remaining notes are on the crystal's structure and ground state.", "r²SCAN puts the magnetic metals Cr, Fe and Co too low in energy beside many of their compounds, so one that has been made can seem unstable, most of all where that element is among its competing phases.", "r²SCAN can give a metal moments that are too large, or that the real one lacks, and can choose the wrong order."], "structure": {"cell": {"a": 6.649, "c": 3.814}, "sites": [["Zr", "3f", 0.4011, 0, 0], ["Fe", "3g", 0.7648, 0, 0.5], ["Cu", "1a", 0, 0, 0], ["Ge", "2d", "1/3", "2/3", 0.5]], "relaxed_in": "r²SCAN", "starting_structure": "a calculated one from the Alexandria database"}, "values": {"unscreened_plasma_energy_of_free_electrons_eV": 2.44, "least_unscreened_plasma_energy_over_polarisations_eV": 2.1, "polarisation_of_plasmon_and_onset": "along c", "lowest_plasmon_eV": 16.86, "interband_onset_eV": null, "reflectance_percent": {"450 nm": 53, "550 nm": 50, "633 nm": 49, "650 nm": 49}, "permittivity_at_633_nm": {"ε1": 6.3, "ε2": 20}, "dip_in_reflectance": {"wavelength_nm": 670, "reflectance_percent": 48}, "interband_ε2": {"0.5 eV": 50, "0.75 eV": 45, "1 eV": 32, "1.25 eV": 28, "1.5 eV": 27, "2 eV": 20, "3 eV": 14, "5 eV": 9.5}, "colour_CIELAB": {"L*": 76, "a*": 1, "b*": -1, "C*": 1}, "sunlight_absorbed_by_an_opaque_piece_percent": 46, "daylight_through_a_10_nm_film_percent": 23, "width_of_hyperbolic_range_eV": 0.0, "absorption_of_a_small_sphere_in_water_um2_per_um3": {"400 to 700 nm": 13, "700 to 1350 nm": 5.1}, "mean_interband_ε2_from_800_to_2500_nm": 35}, "ground_state": {"method": "r²SCAN", "program": "dft", "energy_above_hull_meV_per_atom": 73, "magnetic_order": "ferromagnetic"}, "notes_on_the_results": {"notes": ["The free electrons' plasma energy is 2.44 eV (2.1 across c and 3.0 along c). The plasmon is given for light polarised along c, where the crystal conducts best. That polarisation's ε₁ first rises through zero at 1.01 eV, but with an ε₂ of 30 that is too damped to count as a plasmon. The lowest zero that is sharp, or has little loss, is the plasmon at 16.86 eV.", "For light polarised along c, the ε₂ of the transitions between bands is already over 1 at 0.3 eV, the lowest energy that is looked at, so no onset is given. A clear window, in which it stays under 1 just above the plasmon, is looked for only where the plasmon lies under 5 eV.", "At 633 nm, depending on the polarisation, it reflects 52% across c and 45% along c, a contrast of 7 points.", "The absorption of a small sphere of it in water has no strong, clear peak between 0.5 and 5 eV, but rises to 49 μm² per μm³ by 5 eV. The sphere's plasmon needs ε₁ near −3.5 and a small ε₂.", "From 2.70 eV to 4.32 eV, ε₁ is negative for one polarisation and positive for another, and that is the widest of several such stretches. But to count as hyperbolic it has to be larger in size than ε₂ in both, and no such range is 0.05 eV wide. Within that stretch it comes nearest at 3.10 eV, where ε is −2.4 + 13i across c and 2.1 + 12i along c."]}, "run_times": {"this_property": ["r²SCAN single point with independent-particle optics (9 atoms, 832 k-points, 145 bands, k·p interpolation between the k-points, spin-polarised): 9.1 min on 4 vCPUs (Intel Xeon)."]}}